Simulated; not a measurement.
{"formula": "Nb6PtAl", "space_group": "Pm-3", "property": "orbital make-up of the electronic states", "method": {"name": "r²SCAN, with Löwdin's projections of the states", "program": "our DFT code", "known_error": "In our tests on 61 crystals, our DFT code and VASP agreed within 0.05 eV on a centre and 1 point on a share nine times in ten, but another choice of orbitals often changes a share by 10 to 60% of itself, and typically moves a centre by 0.1 eV, or by 0.3 for an early metal's d and 0.7 for a metal's p."}, "notes": ["Our DFT code projects the states on free atoms' orbitals, made orthogonal by Löwdin's method, and our own script averages over energy, so counts and shares are approximate.", "A shell's centre is the mean energy of the middle 80% of its filled states, over all its element's atoms, and its marks are the means around their 10% and 90% points. Its count includes its share of the bonds, so a formally empty shell has one too.", "Energies are from the Fermi level, and states are counted down to −12 eV, or −17 for Nb 4d and Al 3p. A shell may have gaps between its marks, so its centre is a mean and needn't be a level. Weight in a distant band can pull a mark far out, and the centre too.", "Densities of states are of both spins, and are converged to about 5%, except beside narrow peaks and in dips. Those at the Fermi level are averaged over about 0.1 eV, so beside a steep edge they take in its tail.", "The rest of the states lies in shells that aren't named, such as most elements' outer s, or in no orbital, as between the atoms. Most metals' empty p shells aren't projected on, so their neighbours' counts and shares take in part of that weight.", "These states are calculated without spin–orbit coupling, which would split Pt 5d."], "caution": "The crystal's structure or ground state is in some doubt; see the notes after the results.", "structure": {"cell": {"a": 5.175}, "sites": [["Nb", "6f", 0.2478, 0, 0.5], ["Pt", "1a", 0, 0, 0], ["Al", "1b", 0.5, 0.5, 0.5]], "relaxed_in": "r²SCAN", "starting_structure": "a calculated one, made by putting other elements into a structure from the Materials Project or the Crystallography Open Database and relaxing it with the learned potential PET-OMat"}, "values": {"filled_shells": {"Nb 4d": {"electrons_per_atom": 4.3, "centre_eV": -2.15, "lower_mark_eV": -4.7, "upper_mark_eV": -0.5}, "Pt 5d": {"electrons_per_atom": 8.7, "centre_eV": -4.47, "lower_mark_eV": -5.1, "upper_mark_eV": -2.4}, "Al 3p": {"electrons_per_atom": 2.2, "centre_eV": -2.78, "lower_mark_eV": -4.5, "upper_mark_eV": -1.1}}, "states_at_the_fermi_level_per_eV_per_atom": 1.33, "mean_states_per_eV_per_atom_in_ranges_from_the_fermi_level": {"−1.5 to 0 eV": 0.86, "−0.3 to 0 eV": 1.0, "0 to 0.3 eV": 1.47, "0 to 1.5 eV": 0.74}, "shares_at_the_fermi_level_percent": {"Nb 4d": 82, "Pt 5d": 5, "Al 3p": 2, "the rest": 10}, "states_at_the_fermi_level_per_eV_per_atom_of_its_element": {"Nb 4d": 1.46, "Pt 5d": 0.57, "Al 3p": 0.25}}, "ground_state": {"method": "r²SCAN", "program": "our DFT code", "energy_above_hull_meV_per_atom": 16, "magnetic_order": "ferromagnetic", "kind_of_order_is_decided_in_this_method": false}, "notes_on_the_results": {"notes": ["Within 1.5 eV of the Fermi level the density of states, per eV and atom and averaged over about 0.1 eV, is highest (1.55) at +0.15 eV. It stays above half of that from −0.28 to +0.47 eV. Within 1.5 eV of the Fermi level it is lowest (0.39) at +1.20 eV.", "The remaining notes are on the crystal's structure and ground state.", "The magnetic order is undecided, since the lowest states are too close to rank with confidence. DFT often gives a metal weak moments that the real one lacks, so this one's may not be real.", "The moments vanish in a run with spin–orbit coupling, so the magnetic order that is given may exist only without it."]}, "run_times": {"this_property": ["Our DFT code, r²SCAN single point with density of states (8 atoms, 7×7×7 k-mesh, 13×13×13 k-mesh for the density of states, spin-polarised): 17 s on 16 vCPUs (AMD EPYC)."]}}